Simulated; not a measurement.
{"formula": "UN", "space_group": "Fm-3m", "property": "relaxed structure and ground state", "method": {"name": "RPBE", "program": "dft", "in_general": "The crystal is relaxed with density functional theory in a plane-wave PAW code, using RPBE, a GGA functional, with spin. DFT starts from a learned potential's guess (PET-MAD or PET-OMat) where that lies near the starting structure, and from the starting structure too where the guess goes far. A few collinear magnetic orders are tried wherever a moment survives, and the relaxation keeps the starting symmetry unless such an order lowers it. All this is at 0 K, for perfectly ordered crystals, without zero-point energy, spin–orbit coupling, a Hubbard U or long-range dispersion forces.", "caveats": ["The moments on uranium are the spins alone, without the orbital moment, which opposes the spin and is usually as large or larger. The real moments on uranium, and their order, may be quite different, and in many such metals they vanish.", "Spin–orbit coupling, which is left out, splits the 5f bands of uranium, and DFT can miss strong correlation in them, so the real states at the Fermi level may be quite different."]}, "notes": ["The moments on uranium are the spins alone, without the orbital moment, which opposes the spin and is usually as large or larger. The real moments on uranium, and their order, may be quite different, and in many such metals they vanish.", "Uranium has no stable isotope, so this crystal is radioactive."], "caution": "Some of these results are doubtful; see the notes after them.", "values": {"volume_Å3_per_atom": 14.68, "density_g_per_cm3": 14.26, "formation_energy_eV_per_atom": -1.166, "band_gap_eV": 0.0, "magnetic_order": "ferromagnetic", "net_spin_moment_μB_per_formula_unit": 1.41, "largest_atomic_spin_moment_μB": 1.15}, "structure": {"cell": {"a": 4.897}, "sites": [["U", "4a", 0, 0, 0], ["N", "4b", 0.5, 0.5, 0.5]], "relaxed_in": "RPBE", "starting_structure": "a measured one from the Crystallography Open Database", "before_relaxation": {"space_group": "Fm-3m", "cell": {"a": 4.89}, "sites": [["U", "4a", 0, 0, 0], ["N", "4b", 0.5, 0.5, 0.5]]}}, "measured": ["Measured at an unlisted temperature: a = 4.890 Å (Monatshefte für Chemie 110, 1109, 1979; COD 1537957). The relaxed volume is 0.4% larger."], "notes_on_the_results": {"notes": ["Relaxed UN: space group Fm-3m, 2 atoms in the primitive cell, 14.68 Å³ per atom, 14.26 g/cm³", "Neighbours: U has 6 N at 2.45 Å and 12 U at 3.46 Å [UN₆ octahedron]. N has 6 U at 2.45 Å.", "Formation energy: −1.166 eV per atom, from α-U (space group Cmcm) and N₂ molecules.", "Magnetism: ferromagnetic, with a net moment of 1.41 μB per formula unit (μ₀M = 0.560 T). The pairs that N bridges at over 140° are U–N–U at 4.90 Å (180°). The moments within atomic spheres, whose radii are about 0.4 of each atom's shortest bond and so grow with it, are U 1.15, N −0.08 μB.", "This is the lowest state found from 15 collinear starts. On the structure relaxed from parallel spins, rougher runs with fewer k-points give the states these energies in meV per U, by the share of U–U pairs that are opposed: parallel, 0; 1/3 at 3.46 Å and 1/3 at 4.90 Å, +14.5; 1/4 at 3.46 Å and half at 4.90 Å, +15.4; half at 3.46 Å and all at 4.90 Å, +37. With each relaxed and with the full k-points, the best other state of short period lies 38 meV per U higher. An order that turns over less often, as with two layers up and two down, or unevenly, as with one spin in four, lies closer to parallel spins, at +16.9 meV per U with the full k-points, but isn't counted as the best other state. At least one more order whose period is longer than the shortest in its direction lies closer too, and isn't counted either. The list leaves out further states, from +43 up.", "The fillings of the 5f orbitals in these states weren't compared, so some of the difference between them may not be a coupling of the spins. A test from parallel spins can end in the filling that they have here, and so can't rule that out.", "Band gap (RPBE): none, so it is a metal. The density of states at the Fermi level, averaged over about 0.1 eV, is 1.85 per eV per atom. Its spin polarisation is 65%, in favour of the majority spin. Spin–orbit coupling, which is left out, splits the 5f bands of uranium, and DFT can miss strong correlation in them, so the real states at the Fermi level may be quite different."]}, "run_times": {"this_calculation": ["RPBE single point, 18 runs: from 1 s (2 atoms, 7×7×7 k-mesh, spin-polarised) to 7 s (8 atoms, 432 k-points, spin-polarised, light settings) on 4 vCPUs (AMD EPYC), summing to 60 s.", "RPBE single point, 2 runs (8 atoms, 2,000 k-points, spin-polarised): 13 to 17 s each on 16 vCPUs (AMD EPYC).", "RPBE relaxation, 5 runs (spin-polarised): from 10 s (2 atoms, 15×15×15 k-mesh, 6 steps) to 30 s (8 atoms, 324 k-points, 6 steps) on 4 vCPUs (AMD EPYC), summing to 96 s.", "RPBE relaxation, 2 runs (spin-polarised, 5 steps): 15 s (8 atoms, 432 k-points) and 70 s (4 atoms, 4,000 k-points) on 16 vCPUs (AMD EPYC).", "RPBE single point with band energies (2 atoms, 20×20×20 k-mesh, bands at 232 k-points, spin-polarised): 6 s on 4 vCPUs (AMD EPYC).", "Together these used 41 vCPU-minutes."]}}